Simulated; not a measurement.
{"formula": "InP", "space_group": "F-43m", "property": "an insulator's quasiparticle gap, as photoemission measures it", "method": {"name": "a repeat of G₀W₀, starting from the crystal as relaxed in r²SCAN+rVV10", "program": "VASP 6.6.1", "settings": {"start": "r²SCAN"}, "as_run": ["G₀W₀ was repeated only on a coarser k-mesh and with the smaller bases, with no estimate of the repeat's own error. The corrections for finer meshes and for the largest basis are our DFT code's in both results, and are unchecked."], "by_quantity": ["band gap, least direct gap: G₀W₀ from r²SCAN"], "the_first_calculation_in_general": "One step of many-body perturbation theory corrects a starting functional's band edges for screened exchange and correlation. Excitons, phonons and spin–orbit coupling, which usually lower absorption edges, are left out. Started from r²SCAN it averaged 0.1 eV above 24 simple solids' measured gaps, and started from HSE06 0.3, scattering by 0.2. From r²SCAN, shallow filled d levels left gaps too narrow, by 1.4 eV in CuCl and 0.5 in ZnO, probably partly because our basis is incomplete. Our DFT code calculates the quasiparticle levels. Our own scripts extrapolate them in plane waves and k-points, interpolate the corrections onto the crystal's denser bands, and for heavy atoms may estimate spin–orbit coupling from its effect in r²SCAN."}, "notes": ["VASP repeated G₀W₀ from r²SCAN on the ground state's structure, with its own PAW files, on 125 k-points. VASP also repeated the runs that extrapolate the basis, up to a cutoff of 400 eV in the screening, on a coarse mesh. The corrections for finer meshes and higher cutoffs are our DFT code's."], "caution": "Some of these results are doubtful; see the notes after them.", "values": {"band_gap_by_G₀W₀_from_r²SCAN_in_eV": 1.5, "least_direct_gap_by_G₀W₀_from_r²SCAN_in_eV": 1.5, "excess_of_the_least_direct_gap_over_the_band_gap_by_G₀W₀_from_r²SCAN_in_eV": 0}, "structure": {"cell": {"a": 5.886}, "sites": [["In", "4a", 0, 0, 0], ["P", "4c", 0.25, 0.25, 0.25]], "relaxed_in": "r²SCAN+rVV10", "starting_structure": "a measured one from the Crystallography Open Database"}, "notes_on_the_results": {"notes": ["Band gap by G₀W₀: 1.50 eV with VASP's runs in place of those of our DFT code, against 1.45 from our DFT code alone.", "G₀W₀ was repeated only on a coarser k-mesh and with the smaller bases, with no estimate of the repeat's own error. The corrections for finer meshes and for the largest basis are our DFT code's in both results, and are unchecked."]}, "run_times": {"this_calculation": ["VASP, G₀W₀@r²SCAN quasiparticle energies with their ground state, 4 runs (2 atoms): from 23 s (2×2×2 k-mesh, 128 bands, 100 eV screening cutoff) to 2.2 min (2×2×2 k-mesh, 944 bands, 400 eV screening cutoff) on 16 vCPUs (AMD EPYC), summing to 5.4 min."]}}